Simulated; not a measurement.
{"formula": "Na2HPO3", "space_group": "P2_1/c", "property": "dielectric response", "method": {"name": "r²SCAN perturbation theory, at 0 K", "program": "dft"}, "notes": ["Any group that turns in the real crystal, and would add to the static permittivity, is held here in one orientation.", "The indices and the reflectance, at normal incidence, hold well below the gap and above the vibrations, and the polarisability is by Clausius and Mossotti's relation. A single permittivity is a mean over directions, and the single index and the reflectance follow from the mean electronic permittivity. The principal indices are listed lowest first, and the birefringence is their spread.", "Tensors have x along a and y in the plane of a and b, and a Born tensor is that of the atom at its site's listed position, with a row for each direction of the field. An element's sites are numbered in the structure's order.", "The listed frequencies are harmonic, at Γ and transverse, with each degenerate set given once. Stability away from Γ wasn't calculated.", "The remaining notes are on the crystal's structure and ground state.", "The gap in r²SCAN is typically 20 to 30% too narrow, by our tests."], "values": {"static_permittivity": 5.45, "electronic_permittivity": 2.34, "ionic_permittivity": 3.12, "refractive_index": 1.53, "principal_refractive_indices": [1.526, 1.529, 1.531], "birefringence": 0.005, "reflectance_below_the_gap": 0.044, "electronic_polarisability_Å3_per_formula_unit": 6.15, "static_permittivity_tensor": [[5.84, 0, -0.17], [0, 5.35, 0], [-0.17, 0, 5.17]], "electronic_permittivity_tensor": [[2.33, 0, 0.01], [0, 2.34, 0], [0.01, 0, 2.33]], "born_charges_e": [{"site": "Na1", "mean": 1.1, "tensor": [[1.08, -0.09, -0.08], [-0.01, 1.05, 0.03], [-0.01, -0.06, 1.16]]}, {"site": "Na2", "mean": 1.06, "tensor": [[1.06, -0.02, 0.06], [0, 1.08, -0.01], [0.02, 0.03, 1.04]]}, {"site": "H", "mean": -0.31, "tensor": [[-0.3, 0.14, -0.02], [0.15, -0.43, 0.03], [-0.03, 0.02, -0.2]]}, {"site": "P", "mean": 2.59, "tensor": [[2.59, 0.39, -0.01], [0.43, 2.34, 0.09], [0.01, 0.08, 2.85]]}, {"site": "O1", "mean": -1.45, "tensor": [[-2.02, 0.2, 0.15], [0.25, -1.18, 0], [0.11, -0.02, -1.16]]}, {"site": "O2", "mean": -1.49, "tensor": [[-1.18, 0.06, 0.17], [0.05, -1.27, -0.32], [0.12, -0.32, -2.01]]}, {"site": "O3", "mean": -1.5, "tensor": [[-1.23, 0.25, -0.26], [0.24, -1.59, 0.53], [-0.22, 0.46, -1.68]]}], "infrared_active_frequencies_cm-1": [86, 108, 130, 143, 165, 165, 173, 175, 186, 186, 191, 193, 198, 201, 214, 228, 233, 241, 258, 265, 268, 460, 468, 494, 498, 569, 571, 963, 974, 1021, 1023, 1033, 1034, 1085, 1090, 1093, 1159, 2416, 2422], "permittivity_that_each_adds": [0.02, 0.08, 0.21, 0.04, 0.59, 0.12, 0.0, 0.22, 0.0, 0.09, 0.16, 0.05, 0.0, 0.19, 0.24, 0.07, 0.19, 0.0, 0.08, 0.07, 0.21, 0.01, 0.02, 0.04, 0.01, 0.08, 0.04, 0.03, 0.0, 0.0, 0.0, 0.0, 0.0, 0.1, 0.03, 0.1, 0.0, 0.01, 0.0], "other_optical_frequencies_cm-1": [50, 89, 104, 113, 115, 122, 134, 151, 152, 160, 168, 172, 175, 192, 196, 197, 207, 212, 223, 231, 249, 267, 271, 282, 471, 478, 493, 499, 589, 597, 971, 979, 1023, 1024, 1037, 1040, 1074, 1091, 1092, 1109, 2426, 2431], "highest_polar_longitudinal_frequency_cm-1": 2428}, "structure": {"cell": {"a": 4.987, "b": 6.92, "c": 10.723, "beta": 115.47}, "sites": [["Na", "4e", 0.0258, 0.0615, 0.2552], ["Na", "4e", 0.381, 0.1957, 0.6056], ["H", "4e", 0.4246, 0.5692, 0.5864], ["P", "4e", 0.2573, 0.7383, 0.5729], ["O", "4e", 0.0117, 0.1851, 0.9017], ["O", "4e", 0.1694, 0.6902, 0.9252], ["O", "4e", 0.4631, 0.6232, 0.1846]], "relaxed_in": "r²SCAN", "starting_structure": "a calculated one from the Materials Project"}, "ground_state": {"method": "r²SCAN", "program": "dft", "energy_above_hull_meV_per_atom": 0, "magnetic_order": "none"}, "notes_on_the_results": {"notes": ["Of the 3.12 that the ions add to the mean permittivity, 0.59 comes from the vibration at 165 cm⁻¹ (kinetic energy 60% Na and 29% O). The lowest vibration that adds 0.1 or more is at 130 cm⁻¹ (57% Na and 39% O), and adds 0.21. The polar vibrations' mean frequency, weighted by what each adds and taken over inverse squares, is 192 cm⁻¹.", "The lowest optical vibration's kinetic energy is 52% Na and 44% O, and the highest one's 97% H.", "The structure's symmetry forbids piezoelectricity."], "on_the_method": {"known_error": "In our tests against measurements, in r²SCAN, electronic permittivities of main-group and closed-shell compounds were typically 4% too high (65 crystals), and static ones under 20 were 4% off (85, mostly measured at room temperature), but no tested crystal was molecular or hydrogen-bonded."}}, "run_times": {"this_property": ["r²SCAN DFPT Γ-point phonons, permittivity and Born charges with their ground state (28 atoms, 30 k-points, further k-points of its own for the field's response): 37 s on 16 vCPUs (AMD EPYC)."]}}